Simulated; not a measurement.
{"formula": "La12InGa5", "space_group": "Immm", "property": "electric field gradients and quadrupole couplings", "method": {"name": "r²SCAN", "program": "dft", "known_error": "In our tests on 74 crystals, 83 quadrupole couplings of various elements lay typically 10% from the measured ones, and within 25% four times in five, though small ones can be far off."}, "notes": ["The gradients are for atoms at rest. Vzz is the tensor's principal value of largest size. A coupling is the size of eQVzz/h, for the isotope's tabulated quadrupole moment Q (Stone, IAEA, INDC(NDS)-0833, 2021). A site's number counts its element's sites in the structure's order.", "Spin–orbit coupling is left out, which can move the gradients at and beside In. In our tests it moved some heavy elements' by next to nothing, and Bi's in Bi₂Se₃ by over half.", "At La1, La2, La3 and In, a coarser mesh of k-points may change the gradient by up to a quarter, or by 0.04 × 10²¹ V/m² where it is small."], "values": {"sites": {"La1": {"Vzz_1e21_V_per_m2": 14.4, "asymmetry": 0.34, "isotope": "139La", "quadrupole_coupling_size_MHz": 71.7, "highest_NQR_line_MHz": 15.2}, "La2": {"Vzz_1e21_V_per_m2": -7.38, "asymmetry": 0.74, "isotope": "139La", "quadrupole_coupling_size_MHz": 36.8, "highest_NQR_line_MHz": 7.41}, "La3": {"Vzz_1e21_V_per_m2": -14.4, "asymmetry": 0.01, "isotope": "139La", "quadrupole_coupling_size_MHz": 71.9, "highest_NQR_line_MHz": 15.4}, "In": {"Vzz_1e21_V_per_m2": 4.54, "asymmetry": 0.24, "isotope": "115In", "quadrupole_coupling_size_MHz": 84.8, "highest_NQR_line_MHz": 14.1}, "Ga1": {"Vzz_1e21_V_per_m2": -2.8, "asymmetry": 0.29, "Vzz_axis": "along b", "isotope": "69Ga", "quadrupole_coupling_size_MHz": 11.6, "highest_NQR_line_MHz": 5.87}, "Ga2": {"Vzz_1e21_V_per_m2": 5.28, "asymmetry": 0.14, "Vzz_axis": "along b (towards a neighbouring Ga)", "isotope": "69Ga", "quadrupole_coupling_size_MHz": 21.8, "highest_NQR_line_MHz": 11.0}, "Ga3": {"Vzz_1e21_V_per_m2": -1.79, "asymmetry": 0.69, "Vzz_axis": "along a", "isotope": "69Ga", "quadrupole_coupling_size_MHz": 7.42, "highest_NQR_line_MHz": 3.99}}}, "structure": {"cell": {"a": 10.092, "b": 10.49, "c": 11.017}, "sites": [["La", "8l", 0, 0.1962, 0.2688], ["La", "8m", 0.2965, 0, 0.1755], ["La", "8n", 0.2271, 0.3261, 0], ["In", "2a", 0, 0, 0], ["Ga", "2c", 0.5, 0.5, 0], ["Ga", "4h", 0, 0.3644, 0.5], ["Ga", "4j", 0.5, 0, 0.3826]], "relaxed_in": "r²SCAN", "starting_structure": "a calculated one from the Alexandria database"}, "ground_state": {"method": "r²SCAN", "program": "dft", "energy_above_hull_meV_per_atom": 36, "magnetic_order": "none"}, "notes_on_the_results": {"notes": ["By Löwdin's projections, Ga1's p orbital along the axis of Vzz holds 0.76 electrons, and the two across it 0.80 each on average; Ga2's p orbital along the axis of Vzz holds 0.69 electrons, and the two across it 0.83 each on average; Ga3's p orbital along the axis of Vzz holds 0.83 electrons, and the two across it 0.82 each on average. These counts move charge from anions to cations, so they compare only between sites with like neighbours, and to about 0.03 electron. In our tests an imbalance of under 0.2 electron followed the gradient poorly."]}, "run_times": {"this_property": ["r²SCAN single point with electric field gradients, 2 runs (18 atoms): 17 s (192 k-points) and 39 s (7×7×7 k-mesh) on 16 vCPUs.", "r²SCAN single point (18 atoms, 192 k-points): 38 s on 16 vCPUs (Intel Xeon).", "Together these used 25 vCPU-minutes."]}}